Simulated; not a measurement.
{"material": "monolayer PdSe₂ on Ag(110)", "family": "contacts to monolayer semiconductors", "design": {"channel": "PdSe2", "contact": "Ag", "face": "(110)"}, "system": "monolayer PdSe₂ on Ag(110)", "channel": "PdSe₂", "contact": "Ag", "contact_structure": "fcc", "contact_face": "(110)", "method": "One unstrained sheet on a slab of the contact, relaxed in r²SCAN+rVV10 by our DFT code, with 0.1 eV of Gaussian smearing, from a structure that the learned potential PET-MAD had chosen and relaxed. The Fermi level and the electrostatic potential are from r²SCAN+rVV10 single points in our DFT code. The work of separation is from r²SCAN+rVV10 single points on the whole and its two parts, in our DFT code. The free sheet's HSE06 band edges, from our DFT code, with corrections for spin–orbit coupling and the k-mesh from r²SCAN+rVV10 in VASP 6.6.1 (our patched build), are placed by the electrostatic potential at the sheet's innermost atoms. The values are the cells' weighted mean. The sheet can shift the work function even of this contact's underside, so that is taken from a single point on each bare slab, with the contact's atoms left in place, in r²SCAN+rVV10 in our DFT code. The change in the vacuum level is counted from that bare underside too, so it includes any change that the sheet makes by moving the contact's top atoms.", "check_against_measurements": {"summary": "Against published spectra of 18 monolayers on clean conductors (such as those of Bruix et al.), hole barriers were 0.20 eV off (root mean square, and 0.64 at worst), and the change from one channel to another 0.13 eV off, while three monolayer transistors' electron barriers (Xing et al. and Liu et al.) were 0.16 to 0.63 eV under the calculated ones. The change from one contact to another is much less sure: in those spectra it was 0.23 eV off, no better than predicting no change (0.20), and in devices, mostly of thicker flakes that were calculated as one sheet, it was 0.34 eV off against 0.42, a gain that rests on one laboratory's series, with only 5 of 14 large calculated changes measured at half their size or more. One more measured contact gave no result, as its relaxation didn't settle. A later comparison, with one spectrum each of MoSSe, WSSe, PtTe₂, phosphorene, arsenene and PbI₂ (such as that of Sakano et al.), was worse: their hole barriers were 0.38 eV off (0.73 for phosphorene), and a change of channel 0.41 eV, against 0.73 for predicting none. Beyond those, only the dichalcogenides of Mo and W, PtSe₂, InSe and GaSe were compared. The other properties, the metallic compounds and most of the other contacts weren't.", "properties": {"electron barrier": {"bar": "missed, with an error of 0.23 eV in a change of contact in spectra, against 0.20 for predicting no change, though it met the bar in devices and, over all the spectra, for a change of channel", "least_change_taken_as_resolved": "0.45 eV"}, "hole barrier": {"bar": "missed, with an error of 0.23 eV in a change of contact in spectra, against 0.20 for predicting no change, though it met the bar in devices and, over all the spectra, for a change of channel", "least_change_taken_as_resolved": "0.45 eV"}}, "failed": {"a barrier's change between two contacts, against spectra": "an error in a change of 0.23 eV, against a bar of 0.40 and 0.20 for predicting no change, though it beat that against devices"}}, "limits": "This is an ideal, clean and static contact to an undoped sheet, unlike a metal that is evaporated straight onto one. The free sheet's edges are moved rigidly, which leaves out the contact's screening of the gap and the mixing of their states. Barriers read from transistors can be far lower. Only pure Fe, Co and Ni have spin, and no charge density wave is looked for, though a contact's free top layer can relax into one. A thin slab's work function and the change in its vacuum level swing with its thickness, and the sheet can settle differently on each slab. Here the two slabs' changes are 0.20 eV apart (4.7% of the work function).", "caution": "Some of these results are doubtful; see the notes after them.", "definitions": "The electron barrier is the sheet's conduction edge less the Fermi level, and the hole barrier the Fermi level less its valence edge. The spacing is between the two facing planes of atoms. The work of separation parts the two without letting either relax.", "free_sheet": {"structure": "pentagonal", "lattice_A": [5.642, 5.847], "ionisation_energy_eV": 5.971, "electron_affinity_eV": 3.726}, "values": {"electron_barrier_eV": 0.73, "hole_barrier_eV": 1.515, "work_function_of_slab_underside_eV": 4.204, "vacuum_level_change_on_adding_sheet_eV": 0.544, "rigid_work_of_separation_J_per_m2": 1.123, "spacing_between_outer_planes_A": 1.983}, "cells": [{"contact_thickness": "6 planes", "contact_strains": [0.02, -0.0171], "area_A2": 164.92, "weight": 0.5, "values": {"electron_barrier_eV": 0.771, "hole_barrier_eV": 1.474, "work_function_of_slab_underside_eV": 4.218, "vacuum_level_change_on_adding_sheet_eV": 0.644, "rigid_work_of_separation_J_per_m2": 1.251, "spacing_between_outer_planes_A": 1.949}, "largest_force_eV_per_A": 0.099, "structure_from_learned_potential": {"cell_A": [[5.642, 5.847, 0.0], [-16.925, 11.693, 0.0], [0.0, 0.0, 24.9]], "symbols": ["Se", "Se", "Pd", "Pd", "Se", "Se", "Se", "Se", "Pd", "Pd", "Se", "Se", "Se", "Se", "Pd", "Pd", "Se", "Se", "Se", "Se", "Pd", "Pd", "Se", "Se", "Se", "Se", "Pd", "Pd", "Se", "Se", "Ag", "Ag", "Ag", "Ag", "Ag", "Ag", "Ag", "Ag", "Ag", "Ag", "Ag", "Ag", "Ag", "Ag", "Ag", "Ag", "Ag", "Ag", "Ag", "Ag", "Ag", "Ag", "Ag", "Ag", "Ag", "Ag", "Ag", "Ag", "Ag", "Ag", "Ag", "Ag", "Ag", "Ag", "Ag", "Ag", "Ag", "Ag", "Ag", "Ag", "Ag", "Ag", "Ag", "Ag", "Ag", "Ag", "Ag", "Ag", "Ag", "Ag", "Ag", "Ag", "Ag", "Ag", "Ag", "Ag", "Ag", "Ag", "Ag", "Ag", "Ag", "Ag", "Ag", "Ag", "Ag", "Ag", "Ag", "Ag", "Ag", "Ag", "Ag", "Ag", "Ag", "Ag", "Ag", "Ag", "Ag", "Ag", "Ag", "Ag", "Ag", "Ag", "Ag", "Ag"], "positions_A": [[-23.668, 26.144, 17.813], [-22.037, 29.116, 17.826], [-21.491, 26.886, 16.98], [-18.618, 29.813, 16.903], [-20.886, 30.492, 16.144], [-19.236, 27.531, 16.283], [-17.997, 20.294, 17.852], [-16.403, 23.252, 17.852], [-15.837, 21.037, 16.957], [-12.981, 23.963, 16.96], [-15.24, 24.642, 16.217], [-13.585, 21.712, 16.242], [-18.027, 26.183, 17.89], [-16.458, 29.111, 17.872], [-15.851, 26.903, 17.027], [-12.961, 29.832, 17.008], [-15.221, 30.461, 16.245], [-13.592, 27.584, 16.38], [-12.356, 14.479, 17.9], [-10.802, 17.416, 17.883], [-10.197, 15.213, 16.996], [-7.328, 18.136, 17.026], [-9.587, 18.785, 16.277], [-7.946, 15.909, 16.319], [-12.404, 20.325, 17.847], [-10.788, 23.273, 17.846], [-10.217, 21.051, 17.026], [-7.325, 23.982, 16.935], [-9.593, 24.617, 16.158], [-7.954, 21.704, 16.367], [2.813, 2.926, 14.105], [0.01, -0.008, 14.292], [0.768, 4.982, 14.26], [-1.946, 2.064, 14.215], [-1.208, 7.109, 14.2], [-4.107, 4.132, 14.138], [-3.275, 9.181, 14.109], [-6.034, 6.268, 14.266], [-5.26, 11.271, 14.289], [-8.004, 8.322, 14.143], [-7.23, 13.354, 14.206], [-10.126, 10.389, 14.208], [-9.334, 15.411, 14.112], [-12.089, 12.547, 14.236], [-11.689, 15.042, 12.763], [-14.505, 12.108, 12.783], [3.244, 5.456, 12.79], [0.398, 2.513, 12.77], [1.211, 7.491, 12.776], [-1.612, 4.602, 12.782], [-0.819, 9.604, 12.769], [-3.633, 6.661, 12.774], [-8.45, 5.859, 12.786], [-5.638, 8.789, 12.757], [-10.481, 7.924, 12.777], [-7.65, 10.874, 12.784], [-12.496, 10.027, 12.777], [-9.677, 12.912, 12.772], [-9.268, 15.452, 11.312], [-12.089, 12.528, 11.312], [0.0, 0.0, 11.312], [2.821, 2.923, 11.312], [-2.015, 2.088, 11.312], [0.806, 5.011, 11.312], [-4.03, 4.176, 11.312], [-1.209, 7.099, 11.312], [-6.044, 6.264, 11.312], [-3.224, 9.187, 11.312], [-8.059, 8.352, 11.312], [-5.239, 11.276, 11.312], [-10.074, 10.44, 11.312], [-7.253, 13.364, 11.312], [-12.492, 10.023, 9.852], [-9.671, 12.946, 9.852], [-14.507, 12.111, 9.852], [-11.686, 15.034, 9.852], [0.403, 2.506, 9.852], [3.224, 5.429, 9.852], [-1.612, 4.594, 9.852], [1.209, 7.517, 9.852], [-3.627, 6.682, 9.852], [-0.806, 9.605, 9.852], [-5.642, 8.77, 9.852], [-8.462, 5.847, 9.852], [-7.656, 10.858, 9.852], [-10.477, 7.935, 9.852], [-10.074, 10.44, 8.346], [-7.253, 13.364, 8.346], [-12.089, 12.528, 8.346], [-9.268, 15.452, 8.346], [2.821, 2.923, 8.346], [0.0, 0.0, 8.346], [0.806, 5.011, 8.346], [-2.015, 2.088, 8.346], [-1.209, 7.099, 8.346], [-4.03, 4.176, 8.346], [-3.224, 9.187, 8.346], [-6.044, 6.264, 8.346], [-5.239, 11.276, 8.346], [-8.059, 8.352, 8.346], [-7.656, 10.858, 7.0], [-10.477, 7.935, 7.0], [-9.671, 12.946, 7.0], [-12.492, 10.023, 7.0], [-11.686, 15.034, 7.0], [-14.507, 12.111, 7.0], [3.224, 5.429, 7.0], [0.403, 2.506, 7.0], [1.209, 7.517, 7.0], [-1.612, 4.594, 7.0], [-0.806, 9.605, 7.0], [-3.627, 6.682, 7.0], [-8.462, 5.847, 7.0], [-5.642, 8.77, 7.0]]}, "structure_after_dft": {"cell_A": [[5.642, 5.847, 0.0], [-16.925, 11.693, 0.0], [0.0, 0.0, 24.9]], "symbols": ["Se", "Se", "Pd", "Pd", "Se", "Se", "Se", "Se", "Pd", "Pd", "Se", "Se", "Se", "Se", "Pd", "Pd", "Se", "Se", "Se", "Se", "Pd", "Pd", "Se", "Se", "Se", "Se", "Pd", "Pd", "Se", "Se", "Ag", "Ag", "Ag", "Ag", "Ag", "Ag", "Ag", "Ag", "Ag", "Ag", "Ag", "Ag", "Ag", "Ag", "Ag", "Ag", "Ag", "Ag", "Ag", "Ag", "Ag", "Ag", "Ag", "Ag", "Ag", "Ag", "Ag", "Ag", "Ag", "Ag", "Ag", "Ag", "Ag", "Ag", "Ag", "Ag", "Ag", "Ag", "Ag", "Ag", "Ag", "Ag", "Ag", "Ag", "Ag", "Ag", "Ag", "Ag", "Ag", "Ag", "Ag", "Ag", "Ag", "Ag", "Ag", "Ag", "Ag", "Ag", "Ag", "Ag", "Ag", "Ag", "Ag", "Ag", "Ag", "Ag", "Ag", "Ag", "Ag", "Ag", "Ag", "Ag", "Ag", "Ag", "Ag", "Ag", "Ag", "Ag", "Ag", "Ag", "Ag", "Ag", "Ag", "Ag"], "positions_A": [[-23.657, 26.189, 17.756], [-22.12, 29.051, 17.886], [-21.493, 26.915, 16.914], [-18.606, 29.876, 16.796], [-20.753, 30.649, 15.74], [-19.259, 27.615, 16.207], [-17.848, 20.278, 17.773], [-16.398, 23.27, 17.716], [-15.77, 21.093, 16.773], [-12.945, 23.996, 16.891], [-15.188, 24.704, 16.092], [-13.501, 21.792, 16.11], [-17.991, 26.217, 17.759], [-16.502, 29.087, 17.794], [-15.83, 26.933, 16.891], [-12.934, 29.869, 16.873], [-15.192, 30.52, 16.122], [-13.536, 27.598, 16.342], [-12.243, 14.504, 17.74], [-10.818, 17.424, 17.74], [-10.137, 15.28, 16.772], [-7.282, 18.176, 16.938], [-9.544, 18.858, 16.212], [-7.845, 15.976, 16.202], [-12.43, 20.345, 17.744], [-11.006, 23.129, 18.075], [-10.246, 21.072, 17.011], [-7.302, 24.033, 16.748], [-9.493, 24.753, 15.776], [-8.007, 21.758, 16.328], [2.839, 2.933, 14.084], [0.025, 0.005, 14.251], [0.768, 4.979, 14.278], [-1.926, 2.074, 14.121], [-1.207, 7.123, 14.188], [-4.108, 4.163, 14.077], [-3.269, 9.201, 14.082], [-6.04, 6.275, 14.223], [-5.254, 11.28, 14.257], [-8.004, 8.333, 14.117], [-7.229, 13.38, 14.148], [-10.138, 10.397, 14.194], [-9.339, 15.433, 14.051], [-12.089, 12.544, 14.221], [-11.699, 15.041, 12.742], [-14.502, 12.112, 12.782], [3.236, 5.44, 12.771], [0.41, 2.53, 12.762], [1.196, 7.48, 12.784], [-1.598, 4.61, 12.776], [-0.83, 9.604, 12.755], [-3.627, 6.669, 12.774], [-8.458, 5.867, 12.778], [-5.638, 8.79, 12.753], [-10.489, 7.932, 12.778], [-7.646, 10.863, 12.777], [-12.493, 10.038, 12.764], [-9.689, 12.895, 12.767], [-9.268, 15.452, 11.322], [-12.089, 12.528, 11.322], [0.0, 0.0, 11.322], [2.821, 2.923, 11.322], [-2.015, 2.088, 11.322], [0.806, 5.011, 11.322], [-4.03, 4.176, 11.322], [-1.209, 7.099, 11.322], [-6.044, 6.264, 11.322], [-3.224, 9.187, 11.322], [-8.059, 8.352, 11.322], [-5.239, 11.276, 11.322], [-10.074, 10.44, 11.322], [-7.253, 13.364, 11.322], [-12.492, 10.023, 9.897], [-9.671, 12.946, 9.897], [-14.507, 12.111, 9.897], [-11.686, 15.034, 9.897], [0.403, 2.506, 9.897], [3.224, 5.429, 9.897], [-1.612, 4.594, 9.897], [1.209, 7.517, 9.897], [-3.627, 6.682, 9.897], [-0.806, 9.605, 9.897], [-5.642, 8.77, 9.897], [-8.462, 5.847, 9.897], [-7.656, 10.858, 9.897], [-10.477, 7.935, 9.897], [-10.074, 10.44, 8.419], [-7.253, 13.364, 8.419], [-12.089, 12.528, 8.419], [-9.268, 15.452, 8.419], [2.821, 2.923, 8.419], [0.0, 0.0, 8.419], [0.806, 5.011, 8.419], [-2.015, 2.088, 8.419], [-1.209, 7.099, 8.419], [-4.03, 4.176, 8.419], [-3.224, 9.187, 8.419], [-6.044, 6.264, 8.419], [-5.239, 11.276, 8.419], [-8.059, 8.352, 8.419], [-7.656, 10.858, 7.084], [-10.477, 7.935, 7.084], [-9.671, 12.946, 7.084], [-12.492, 10.023, 7.084], [-11.686, 15.034, 7.084], [-14.507, 12.111, 7.084], [3.224, 5.429, 7.084], [0.403, 2.506, 7.084], [1.209, 7.517, 7.084], [-1.612, 4.594, 7.084], [-0.806, 9.605, 7.084], [-3.627, 6.682, 7.084], [-8.462, 5.847, 7.084], [-5.642, 8.77, 7.084]]}}, {"contact_thickness": "7 planes", "contact_strains": [0.02, -0.0171], "area_A2": 164.92, "weight": 0.5, "values": {"electron_barrier_eV": 0.69, "hole_barrier_eV": 1.555, "work_function_of_slab_underside_eV": 4.191, "vacuum_level_change_on_adding_sheet_eV": 0.445, "rigid_work_of_separation_J_per_m2": 0.995, "spacing_between_outer_planes_A": 2.017}, "largest_force_eV_per_A": 0.022, "structure_from_learned_potential": {"cell_A": [[5.642, 5.847, 0.0], [-16.925, 11.693, 0.0], [0.0, 0.0, 26.354]], "symbols": ["Se", "Se", "Pd", "Pd", "Se", "Se", "Se", "Se", "Pd", "Pd", "Se", "Se", "Se", "Se", "Pd", "Pd", "Se", "Se", "Se", "Se", "Pd", "Pd", "Se", "Se", "Se", "Se", "Pd", "Pd", "Se", "Se", "Ag", "Ag", "Ag", "Ag", "Ag", "Ag", "Ag", "Ag", "Ag", "Ag", "Ag", "Ag", "Ag", "Ag", "Ag", "Ag", "Ag", "Ag", "Ag", "Ag", "Ag", "Ag", "Ag", "Ag", "Ag", "Ag", "Ag", "Ag", "Ag", "Ag", "Ag", "Ag", "Ag", "Ag", "Ag", "Ag", "Ag", "Ag", "Ag", "Ag", "Ag", "Ag", "Ag", "Ag", "Ag", "Ag", "Ag", "Ag", "Ag", "Ag", "Ag", "Ag", "Ag", "Ag", "Ag", "Ag", "Ag", "Ag", "Ag", "Ag", "Ag", "Ag", "Ag", "Ag", "Ag", "Ag", "Ag", "Ag", "Ag", "Ag", "Ag", "Ag", "Ag", "Ag", "Ag", "Ag", "Ag", "Ag", "Ag", "Ag", "Ag", "Ag", "Ag", "Ag", "Ag", "Ag", "Ag", "Ag", "Ag", "Ag", "Ag", "Ag", "Ag", "Ag", "Ag", "Ag", "Ag", "Ag"], "positions_A": [[-23.668, 26.143, 19.266], [-22.037, 29.115, 19.279], [-21.492, 26.885, 18.432], [-18.618, 29.812, 18.355], [-20.887, 30.492, 17.594], [-19.236, 27.53, 17.736], [-17.997, 20.293, 19.306], [-16.403, 23.251, 19.305], [-15.838, 21.036, 18.41], [-12.982, 23.962, 18.413], [-15.241, 24.641, 17.669], [-13.585, 21.711, 17.694], [-18.028, 26.182, 19.344], [-16.459, 29.11, 19.326], [-15.852, 26.902, 18.48], [-12.962, 29.831, 18.461], [-15.221, 30.46, 17.697], [-13.592, 27.583, 17.834], [-12.356, 14.477, 19.354], [-10.803, 17.414, 19.337], [-10.198, 15.212, 18.448], [-7.328, 18.135, 18.479], [-9.587, 18.784, 17.73], [-7.946, 15.908, 17.772], [-12.404, 20.324, 19.3], [-10.789, 23.272, 19.3], [-10.218, 21.05, 18.479], [-7.326, 23.981, 18.388], [-9.594, 24.615, 17.61], [-7.955, 21.703, 17.822], [2.814, 2.926, 15.561], [0.01, -0.009, 15.748], [0.768, 4.982, 15.716], [-1.946, 2.063, 15.67], [-1.208, 7.11, 15.656], [-4.109, 4.13, 15.594], [-3.274, 9.18, 15.565], [-6.034, 6.267, 15.722], [-5.26, 11.271, 15.745], [-8.004, 8.321, 15.598], [-7.23, 13.354, 15.66], [-10.127, 10.388, 15.663], [-9.335, 15.409, 15.568], [-12.088, 12.547, 15.691], [-11.689, 15.041, 14.217], [-14.505, 12.108, 14.238], [3.243, 5.455, 14.244], [0.398, 2.512, 14.225], [1.211, 7.49, 14.229], [-1.613, 4.601, 14.237], [-0.819, 9.604, 14.221], [-3.634, 6.66, 14.229], [-8.451, 5.859, 14.241], [-5.638, 8.788, 14.213], [-10.481, 7.923, 14.231], [-7.65, 10.873, 14.24], [-12.497, 10.027, 14.23], [-9.677, 12.911, 14.226], [-9.268, 15.452, 12.775], [-12.089, 12.528, 12.775], [0.0, 0.0, 12.775], [2.821, 2.923, 12.775], [-2.015, 2.088, 12.775], [0.806, 5.011, 12.775], [-4.03, 4.176, 12.775], [-1.209, 7.099, 12.775], [-6.044, 6.264, 12.775], [-3.224, 9.187, 12.775], [-8.059, 8.352, 12.775], [-5.239, 11.276, 12.775], [-10.074, 10.44, 12.775], [-7.253, 13.364, 12.775], [-12.492, 10.023, 11.293], [-9.671, 12.946, 11.293], [-14.507, 12.111, 11.293], [-11.686, 15.034, 11.293], [0.403, 2.506, 11.293], [3.224, 5.429, 11.293], [-1.612, 4.594, 11.293], [1.209, 7.517, 11.293], [-3.627, 6.682, 11.293], [-0.806, 9.605, 11.293], [-5.642, 8.77, 11.293], [-8.462, 5.847, 11.293], [-7.656, 10.858, 11.293], [-10.477, 7.935, 11.293], [-10.074, 10.44, 9.858], [-7.253, 13.364, 9.858], [-12.089, 12.528, 9.858], [-9.268, 15.452, 9.858], [2.821, 2.923, 9.858], [0.0, 0.0, 9.858], [0.806, 5.011, 9.858], [-2.015, 2.088, 9.858], [-1.209, 7.099, 9.858], [-4.03, 4.176, 9.858], [-3.224, 9.187, 9.858], [-6.044, 6.264, 9.858], [-5.239, 11.276, 9.858], [-8.059, 8.352, 9.858], [-7.656, 10.858, 8.334], [-10.477, 7.935, 8.334], [-9.671, 12.946, 8.334], [-12.492, 10.023, 8.334], [-11.686, 15.034, 8.334], [-14.507, 12.111, 8.334], [3.224, 5.429, 8.334], [0.403, 2.506, 8.334], [1.209, 7.517, 8.334], [-1.612, 4.594, 8.334], [-0.806, 9.605, 8.334], [-3.627, 6.682, 8.334], [-8.462, 5.847, 8.334], [-5.642, 8.77, 8.334], [-5.239, 11.276, 7.0], [-8.059, 8.352, 7.0], [-7.253, 13.364, 7.0], [-10.074, 10.44, 7.0], [-9.268, 15.452, 7.0], [-12.089, 12.528, 7.0], [0.0, 0.0, 7.0], [2.821, 2.923, 7.0], [-2.015, 2.088, 7.0], [0.806, 5.011, 7.0], [-4.03, 4.176, 7.0], [-1.209, 7.099, 7.0], [-6.044, 6.264, 7.0], [-3.224, 9.187, 7.0]]}, "structure_after_dft": {"cell_A": [[5.642, 5.847, 0.0], [-16.925, 11.693, 0.0], [0.0, 0.0, 26.354]], "symbols": ["Se", "Se", "Pd", "Pd", "Se", "Se", "Se", "Se", "Pd", "Pd", "Se", "Se", "Se", "Se", "Pd", "Pd", "Se", "Se", "Se", "Se", "Pd", "Pd", "Se", "Se", "Se", "Se", "Pd", "Pd", "Se", "Se", "Ag", "Ag", "Ag", "Ag", "Ag", "Ag", "Ag", "Ag", "Ag", "Ag", "Ag", "Ag", "Ag", "Ag", "Ag", "Ag", "Ag", "Ag", "Ag", "Ag", "Ag", "Ag", "Ag", "Ag", "Ag", "Ag", "Ag", "Ag", "Ag", "Ag", "Ag", "Ag", "Ag", "Ag", "Ag", "Ag", "Ag", "Ag", "Ag", "Ag", "Ag", "Ag", "Ag", "Ag", "Ag", "Ag", "Ag", "Ag", "Ag", "Ag", "Ag", "Ag", "Ag", "Ag", "Ag", "Ag", "Ag", "Ag", "Ag", "Ag", "Ag", "Ag", "Ag", "Ag", "Ag", "Ag", "Ag", "Ag", "Ag", "Ag", "Ag", "Ag", "Ag", "Ag", "Ag", "Ag", "Ag", "Ag", "Ag", "Ag", "Ag", "Ag", "Ag", "Ag", "Ag", "Ag", "Ag", "Ag", "Ag", "Ag", "Ag", "Ag", "Ag", "Ag", "Ag", "Ag", "Ag", "Ag"], "positions_A": [[-23.54, 26.231, 19.239], [-21.971, 29.177, 19.229], [-21.387, 26.985, 18.351], [-18.524, 29.916, 18.299], [-20.783, 30.608, 17.513], [-19.128, 27.645, 17.652], [-17.876, 20.386, 19.288], [-16.355, 23.337, 19.26], [-15.734, 21.146, 18.364], [-12.888, 24.07, 18.363], [-15.139, 24.741, 17.589], [-13.484, 21.834, 17.622], [-17.9, 26.262, 19.251], [-16.405, 29.141, 19.299], [-15.744, 26.993, 18.361], [-12.873, 29.928, 18.356], [-15.147, 30.56, 17.635], [-13.46, 27.664, 17.755], [-12.228, 14.558, 19.298], [-10.759, 17.472, 19.285], [-10.085, 15.302, 18.374], [-7.228, 18.229, 18.403], [-9.486, 18.868, 17.651], [-7.817, 15.993, 17.7], [-12.271, 20.404, 19.195], [-10.724, 23.304, 19.239], [-10.108, 21.14, 18.335], [-7.233, 24.082, 18.263], [-9.518, 24.747, 17.534], [-7.825, 21.793, 17.723], [2.824, 2.905, 15.532], [0.015, -0.001, 15.708], [0.782, 4.976, 15.682], [-1.944, 2.068, 15.617], [-1.199, 7.112, 15.619], [-4.098, 4.138, 15.575], [-3.272, 9.18, 15.539], [-6.033, 6.262, 15.681], [-5.242, 11.268, 15.715], [-8.001, 8.316, 15.57], [-7.226, 13.367, 15.619], [-10.119, 10.4, 15.627], [-9.339, 15.426, 15.552], [-12.084, 12.536, 15.648], [-11.69, 15.042, 14.199], [-14.508, 12.101, 14.224], [3.238, 5.447, 14.226], [0.402, 2.51, 14.209], [1.21, 7.488, 14.226], [-1.608, 4.599, 14.225], [-0.818, 9.606, 14.208], [-3.632, 6.658, 14.224], [-8.458, 5.855, 14.225], [-5.639, 8.782, 14.199], [-10.481, 7.924, 14.224], [-7.642, 10.871, 14.226], [-12.498, 10.024, 14.221], [-9.676, 12.911, 14.221], [-9.268, 15.452, 12.779], [-12.089, 12.528, 12.779], [0.0, 0.0, 12.779], [2.821, 2.923, 12.779], [-2.015, 2.088, 12.779], [0.806, 5.011, 12.779], [-4.03, 4.176, 12.779], [-1.209, 7.099, 12.779], [-6.044, 6.264, 12.779], [-3.224, 9.187, 12.779], [-8.059, 8.352, 12.779], [-5.239, 11.276, 12.779], [-10.074, 10.44, 12.779], [-7.253, 13.364, 12.779], [-12.492, 10.023, 11.316], [-9.671, 12.946, 11.316], [-14.507, 12.111, 11.316], [-11.686, 15.034, 11.316], [0.403, 2.506, 11.316], [3.224, 5.429, 11.316], [-1.612, 4.594, 11.316], [1.209, 7.517, 11.316], [-3.627, 6.682, 11.316], [-0.806, 9.605, 11.316], [-5.642, 8.77, 11.316], [-8.462, 5.847, 11.316], [-7.656, 10.858, 11.316], [-10.477, 7.935, 11.316], [-10.074, 10.44, 9.902], [-7.253, 13.364, 9.902], [-12.089, 12.528, 9.902], [-9.268, 15.452, 9.902], [2.821, 2.923, 9.902], [0.0, 0.0, 9.902], [0.806, 5.011, 9.902], [-2.015, 2.088, 9.902], [-1.209, 7.099, 9.902], [-4.03, 4.176, 9.902], [-3.224, 9.187, 9.902], [-6.044, 6.264, 9.902], [-5.239, 11.276, 9.902], [-8.059, 8.352, 9.902], [-7.656, 10.858, 8.397], [-10.477, 7.935, 8.397], [-9.671, 12.946, 8.397], [-12.492, 10.023, 8.397], [-11.686, 15.034, 8.397], [-14.507, 12.111, 8.397], [3.224, 5.429, 8.397], [0.403, 2.506, 8.397], [1.209, 7.517, 8.397], [-1.612, 4.594, 8.397], [-0.806, 9.605, 8.397], [-3.627, 6.682, 8.397], [-8.462, 5.847, 8.397], [-5.642, 8.77, 8.397], [-5.239, 11.276, 7.075], [-8.059, 8.352, 7.075], [-7.253, 13.364, 7.075], [-10.074, 10.44, 7.075], [-9.268, 15.452, 7.075], [-12.089, 12.528, 7.075], [0.0, 0.0, 7.075], [2.821, 2.923, 7.075], [-2.015, 2.088, 7.075], [0.806, 5.011, 7.075], [-4.03, 4.176, 7.075], [-1.209, 7.099, 7.075], [-6.044, 6.264, 7.075], [-3.224, 9.187, 7.075]]}}], "notes_on_the_results": {"notes": ["in the first cell, the atoms of the sheet's lowest plane lie from 1.58 to 2.18 Å over the contact's top plane, and the barriers are means over places that differ by up to 0.19 eV", "a bond in the sheet has changed by over 10%, so the barriers only say where the free sheet's edges would lie"]}, "run_times": ["starting structure from the learned potential PET-MAD, 2 runs (114 to 128 atoms): 101 to 113 s each on 16 vCPUs (AMD EPYC).", "r²SCAN+rVV10 relaxation in our DFT code, 2 runs (114 to 128 atoms): 1,835 to 3,073 s each on 60 vCPUs (AMD EPYC, Intel Xeon).", "r²SCAN+rVV10 single point in our DFT code, 2 runs (114 to 128 atoms): 207 to 211 s each on 60 vCPUs (AMD EPYC).", "r²SCAN+rVV10 single points on the whole and its two parts in our DFT code, 2 runs (114 to 128 atoms): 619 to 868 s each on 60 vCPUs (Intel Xeon).", "single point in r²SCAN+rVV10, in our DFT code, 2 runs (84 to 98 atoms): 112 to 147 s each on 16 vCPUs (AMD EPYC, Intel Xeon)."]}